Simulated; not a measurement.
{"formula": "Ba4PdZn", "space_group": "C2/c", "property": "electric field gradients and quadrupole couplings", "method": {"name": "r²SCAN", "program": "our DFT code", "known_error": "In our tests on 74 crystals, none a known magnet or with a U, 83 quadrupole couplings lay typically 10% from the measured ones, but small ones can be far off, and in four salts with nearly degenerate d orbitals Fe's Mössbauer splittings were mostly 1.6 to 3 times too large."}, "notes": ["The gradients are for atoms at rest. Vzz is the tensor's principal value of largest size. A coupling is the size of eQVzz/h, for the isotope's tabulated quadrupole moment Q (Stone, IAEA, INDC(NDS)-0833, 2021). A site's number counts its element's sites in the structure's order.", "The gradient at Pd is what is left of large parts that cancel. In our repeats of gradients over 0.3 × 10²¹ V/m² that passed our other checks, our DFT code's and VASP's sizes differed by over a quarter at 3 of 36 sites of Pd and 12 of 55 of Pt.", "The gradients are those of the magnetic state, whose order, uneven filling of the orbitals or slight distortion can give a site a gradient or an asymmetry that the structure's symmetry forbids. Where it makes a site's atoms differ, the largest is given. An NQR line leaves out the hyperfine field of that order, which would split it.", "The remaining notes are on the crystal's structure and ground state.", "r²SCAN can give a metal moments that are too large, or that the real one lacks, and can choose the wrong order."], "caution": "Some of these results are doubtful; see the notes after them.", "structure": {"cell": {"a": 11.249, "b": 17.005, "c": 7.739, "beta": 133.36}, "sites": [["Ba", "8f", 0.1759, 0.1702, 0.1982], ["Ba", "8f", 0.1947, 0.4193, 0.1963], ["Pd", "4e", 0, 0.3026, 0.25], ["Zn", "4e", 0, -0.0017, 0.25]], "relaxed_in": "r²SCAN", "starting_structure": "a calculated one from the Alexandria database"}, "values": {"sites": {"Ba1": {"Vzz_1e21_V_per_m2": -4.89, "asymmetry": 0.35, "isotope": "137Ba", "quadrupole_coupling_size_MHz": 27.9, "highest_NQR_line_MHz": 14.2}, "Ba2": {"Vzz_1e21_V_per_m2": 11.6, "asymmetry": 0.55, "isotope": "137Ba", "quadrupole_coupling_size_MHz": 66.2, "highest_NQR_line_MHz": 34.7}, "Pd": {"Vzz_1e21_V_per_m2": 3.84, "asymmetry": 0.52, "isotope": "105Pd", "quadrupole_coupling_size_MHz": 61.2, "highest_NQR_line_MHz": 17.5}, "Zn": {"Vzz_1e21_V_per_m2": 2.02, "asymmetry": 0.71, "Vzz_axis": "at 38° to its shortest bond (to Ba)", "isotope": "67Zn", "quadrupole_coupling_size_MHz": 5.97, "highest_NQR_line_MHz": 1.66}}}, "ground_state": {"method": "r²SCAN", "program": "our DFT code", "energy_above_hull_meV_per_atom": 74, "magnetic_order": "antiferromagnetic", "kind_of_order_is_decided_in_this_method": false}, "notes_on_the_results": {"notes": ["At Ba1, Ba2 and Pd, a coarser mesh of k-points may change the gradient by up to a quarter, or by 0.04 × 10²¹ V/m² where it is small.", "The remaining notes are on the crystal's structure and ground state.", "Started from a learned potential's guess instead, DFT relaxes the crystal into another form, with space group P-1 and 43.70 Å³ per atom, which is 24 meV per atom lower, and which the energy above the hull doesn't count."]}, "run_times": {"this_property": ["Our DFT code, r²SCAN single point with electric field gradients, 2 runs (24 atoms, spin-polarised): 6.4 min (108 k-points) and 20 min (180 k-points) on 16 vCPUs."]}}